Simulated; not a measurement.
{"formula": "Tl2Ba2CaCu2O8", "space_group": "I4/mmm", "property": "relaxed structure and ground state", "method": {"name": "MS2", "program": "VASP 6.6.1", "in_general": "The crystal is relaxed with density functional theory in VASP, a plane-wave PAW code, using MS2, a meta-GGA functional, with spin. DFT starts from a learned potential's guess (PET-MAD or PET-OMat) where that lies near the starting structure, and from the starting structure too where the guess goes far. A few collinear magnetic orders are tried wherever a moment survives, and the relaxation keeps the starting symmetry unless such an order lowers it. All this is at 0 K, for perfectly ordered crystals, without zero-point energy, spin–orbit coupling, a Hubbard U or long-range dispersion forces. VASP gives the energies, forces and stresses, and our own optimiser moves the atoms and the cell, with the stress corrected for the finite cutoff. In our tests, runs on one structure settled in states up to 0.17 eV per atom apart, and volumes were up to 8% too small.", "caveats": ["The ground state's runs didn't search the filling of the open d or f shell, so a state of lower energy, perhaps with a gap, may have been missed.", "In our tests on magnetic metals, MS2's runs in VASP on one structure settled in states up to 0.17 eV per atom apart."]}, "values": {"volume_Å3_per_atom": 14.77, "density_g_per_cm3": 7.34, "formation_energy_eV_per_atom": -1.588, "band_gap_eV": 0.0, "magnetic_order": "antiferromagnetic", "net_spin_moment_μB_per_formula_unit": 0.0, "largest_atomic_spin_moment_μB": 0.53}, "structure": {"cell": {"a": 3.855, "c": 29.803}, "sites": [["Tl", "4e", 0, 0, 0.2878], ["Ba", "4e", 0, 0, 0.1165], ["Ca", "2a", 0, 0, 0], ["Cu", "4e", 0, 0, 0.4495], ["O", "4e", 0, 0, 0.2192], ["O", "4e", 0, 0, 0.3548], ["O", "8g", 0, 0.5, 0.0522]], "relaxed_in": "MS2", "starting_structure": "a calculated one from the Materials Project", "before_relaxation": {"space_group": "I4/mmm", "cell": {"a": 3.889, "c": 30.404}, "sites": [["Tl", "4e", 0, 0, 0.2877], ["Ba", "4e", 0, 0, 0.1172], ["Ca", "2a", 0, 0, 0], ["Cu", "4e", 0, 0, 0.4494], ["O", "4e", 0, 0, 0.2193], ["O", "4e", 0, 0, 0.3544], ["O", "8g", 0, 0.5, 0.0521]]}}, "notes_on_the_results": {"notes": ["Relaxed Tl₂Ba₂CaCu₂O₈: space group I4/mmm, 15 atoms in the primitive cell, 14.77 Å³ per atom, 7.34 g/cm³", "Neighbours: Tl has 6 O (1 at 2.00, 1 at 2.04 and 4 at 2.73 Å, the nearest two 180° apart). Ba has 9 O (4 at 2.72, 4 at 2.86 and 1 at 3.06 Å). Ca has 8 O at 2.48 Å [CaO₈ cube]. Cu has 5 O (4 at 1.93 and 1 at 2.82 Å) [CuO₄ square]. O1 has 5 Tl (1 at 2.04 and 4 at 2.73 Å) and 1 Ba at 3.06 Å. O2 has 1 Tl at 2.00 Å, 1 Cu at 2.82 Å and 4 Ba at 2.86 Å. O3 has 2 Cu at 1.93 Å (177° apart), 2 Ca at 2.48 Å and 2 Ba at 2.72 Å. The shortest Cu–Cu distance is 3.01 Å, Ca–Cu 3.11 Å, Ba–Cu 3.36 Å, Ba–Ca 3.47 Å, Tl–Tl 3.54 Å, Ba–Ba 3.86 Å, Ca–Ca 3.86 Å and Tl–Ba 3.95 Å.", "Formation energy: −1.588 eV per atom, from hcp Tl (space group P6_3/mmc), bcc Ba (space group Im-3m), fcc Ca (space group Fm-3m), fcc Cu (space group Fm-3m) and O₂ molecules.", "Magnetism: antiferromagnetic, with no net moment. Spins are opposed in all of the Cu–Cu pairs at 3.01 Å and in all at 3.86 Å. The pairs that O bridges at over 140° are Cu–O–Cu at 3.86 Å (177°), all opposed. The moments within atomic spheres, whose radii are about 0.4 of each atom's shortest bond and so grow with it, are Cu ±0.53 μB.", "This is the lowest state found from nine collinear starts. On the structure relaxed from parallel spins, rougher runs with fewer k-points give the states these energies in meV per Cu, by the share of Cu–Cu pairs that are opposed: this order (all at 3.02 Å, all at 3.84 Å and half at 12.23 Å), −89; none at 3.02 Å, all at 3.84 Å and half at 12.23 Å, −86; all at 3.02 Å, none at 3.84 Å and all at 12.23 Å (0.2 μB on Cu), −3.3; parallel (0.1 μB on Cu), 0. With each relaxed and with the full k-points, this state lies 89 meV per Cu below parallel spins. The list leaves out further states, from +0.5 up.", "Band gap (MS2): none, as the valence and conduction bands overlap, by at least 0.07 eV. The density of states at the Fermi level, averaged over about 0.1 eV, is 0.07 per eV per atom."]}, "run_times": {"this_calculation": ["VASP, MS2 single point, 7 runs (15 atoms, light settings): from 3.3 min (81 k-points) to 13 min (200 k-points, spin-polarised) on 4 vCPUs, summing to 58 min.", "VASP, MS2 single point, 8 runs (spin-polarised): from 10 min (15 atoms, 256 k-points) to 36 min (30 atoms, 100 k-points) on 16 vCPUs, summing to 2.8 h.", "The learned potential PET-OMat, finite-difference Hessian to precondition DFT's relaxation, 3 runs: from 8 s (15 atoms) to 15 s (30 atoms) on 4 vCPUs, summing to 32 s.", "VASP, MS2 relaxation (15 atoms, 121 k-points, spin-polarised, 4 steps): 19 min on 16 vCPUs (AMD EPYC).", "VASP, MS2 relaxation, 2 runs (30 atoms, spin-polarised): 45 min (42 k-points, 5 steps) and 4.9 h (100 k-points, 3 steps) on 32 vCPUs.", "VASP, MS2 single point with band energies (30 atoms, 100 k-points, bands at 78 k-points, spin-polarised): 81 min on 32 vCPUs (AMD EPYC).", "Together these used 277 vCPU-hours."]}}